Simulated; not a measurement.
{"formula": "Sr2Fe2OS2F2", "space_group": "I4/mmm", "property": "lattice thermal conductivity", "of": {"temperature_K": 600}, "method": {"name": "the phonons' Boltzmann equation with three-phonon, four-phonon and isotope scattering but none by spins, and wave-like tunnelling between branches, on forces from r²SCAN", "program": "The DFT code, phono3py 4.13 and FourPhonon 1.3, with our own scripts for the force constants", "known_error": "In our tests near 300 K, some in PBEsol, crystals that were too anharmonic for this method or had imaginary modes came out at 0.3 to 4 times the measured value."}, "notes": ["Wavevectors q are in the reciprocal axes of the conventional cell.", "The remaining notes are on the crystal's structure and ground state.", "r²SCAN can choose the wrong magnetic order, or give one to a crystal that really has none."], "caution": "Some of these results are doubtful; see the notes after them.", "values": {"conductivity_W_per_m_K": null}, "structure": {"cell": {"a": 4.013, "c": 18.081}, "sites": [["Sr", "4e", 0, 0, 0.1708], ["Fe", "4c", 0, 0.5, 0], ["O", "2a", 0, 0, 0], ["S", "4e", 0, 0, 0.4071], ["F", "4d", 0, 0.5, 0.25]], "relaxed_in": "r²SCAN", "starting_structure": "a measured one from the Crystallography Open Database"}, "ground_state": {"method": "r²SCAN", "program": "dft", "energy_above_hull_meV_per_atom": 23, "magnetic_order": "antiferromagnetic"}, "notes_on_the_results": {"notes": ["The conductivity isn't settled, since at 600 K the calculated widths of its phonons are on average 11.7% of their frequencies, and we trust this perturbation theory only up to 8%. Without four-phonon scattering, whose calculated rates are unsure once they are so high, the mean width would be 7.1%. The fitted force constants give no imaginary phonon.", "The solution itself came to 1.39 W/(m K), as a mean over directions. That and the figures below may be far off, and count as no values. In our tests, crystals that were too anharmonic mostly came out at 0.4 to 0.9 times their measured conductivities, but CuI at 4 times. The force constants were fitted to the forces in 22 randomly displaced supercells, with Born charges found by perturbation theory with PBEsol+U, on the crystal as relaxed in that, with a U of 3.5 eV on Fe.", "By direction, the solution came to 1.64 W/(m K) in the plane of a and b, and 0.88 along c.", "The forces are those of the antiferromagnetic state that was calculated, at 0 K. Its spins then have less symmetry than the crystal, so the fit averages the force constants over their domains, and misses the harmonic forces by 6.2%. Heat that the spins carry is left out, and so is their scattering of phonons. That scattering would lower the lattice's part, above all where the spins are disordered. In our test at 300 K, MnF₂, MnO and MnTe, and NiO and Fe₂O₃ with a U, came out at 0.7 to 1.4 times their measured conductivities, but Cr₂O₃ at 3.4 times.", "The heat capacity is 2.49 MJ/(m³ K). In displacements as large as classical thermal motion's, the cubic forces are 29% of the harmonic ones. The strongest bonds set that figure, which says little of a loosely held atom. Over all the modes, most of which carry little heat, the phonons' widths are on average 11.7% of their frequencies, and would be 7.1% without four-phonon scattering. Four-phonon collisions make 29% of the scattering of those that carry the heat.", "Half of the heat is carried by phonons below 64 cm⁻¹, and nine tenths below 254, in a spectrum that reaches 526 and whose widest gap runs from 385 to 435. Half is carried by free paths of over 3.6 nm, in modes that hold 1.3% of the heat capacity. Half is carried by phonons that are faster than 2.6 km/s, and half by those that live longer than 1.5 ps. These medians follow whichever modes still carry the heat, so more scattering can raise them.", "By frequency, in steps of 50 cm⁻¹ from zero, the shares of the heat are 41, 23, 12, 7, 5 and 7%, with 4% above 300. By branch, counted from the lowest at each wavevector, the first 6 carry 18, 21, 22, 2, 3 and 2%, and the other 21 together 33%.", "These are the 8 modes with the largest shares of the heat on this mesh of 1,014 wavevectors, each with its number of equivalent wavevectors, its frequency, speed and lifetime, and their joint share: branch 3 at q = (1/13, 0, 0), ×4, 38 cm⁻¹, 5.7 km/s, 9.0 ps, 6.0%; branch 2 at q = (1/13, 0, 0), ×4, 22 cm⁻¹, 3.3 km/s, 21 ps, 4.5%; branch 3 at q = (0, 0, 1/3), ×2, 27 cm⁻¹, 4.3 km/s, 25 ps, 4.4%; branch 1 at q = (1/13, 0, 1/3), ×8, 24 cm⁻¹, 2.6 km/s, 15 ps, 3.5%; branch 3 at q = (1/13, 0, 1/3), ×8, 47 cm⁻¹, 5.2 km/s, 3.0 ps, 2.8%; branch 2 at q = (1/13, 0, 1/3), ×8, 28 cm⁻¹, 3.0 km/s, 6.3 ps, 2.0%; branch 1 at q = (1/13, 0, 0), ×4, 19 cm⁻¹, 3.0 km/s, 9.9 ps, 1.8%; branch 1 at q = (1/13, 1/13, 1/3), ×8, 30 cm⁻¹, 2.6 km/s, 7.9 ps, 1.7%. The modes nearest Γ also stand for the longer waves that the mesh misses, so their shares, and those of the lowest frequencies, depend on the mesh. The four-phonon rates are sampled at random, so the lifetime and share of a mode that is scattered mostly that way can be far off.", "It would be 42% higher without four-phonon scattering, the same with one isotope of each element, and 1% lower by relaxation times, which treat every collision as resisting the flow. Tunnelling between modes gives 25% of it, or 0.35 W/(m K), which is left out of the shares of the heat above. Our own correction for the longest sound waves, which phono3py's mesh samples poorly, gives 10% of the conductivity. In grains of 100 nm, whose walls scatter every phonon, it is 1.24 W/(m K), or 89% as much. That includes 0.35 W/(m K) of tunnelling, which was calculated again with the walls' scattering added to the modes' widths. Of the heat in those grains, tunnelling aside, half is carried below 77 cm⁻¹ and nine tenths below 264, and the lowest three branches carry 55%. With tunnelling, the conductivity within such a grain is 1.50 W/(m K) along a, 1.50 along b and 0.74 along c. Tunnelling isn't calculated again for the mean values without four-phonon scattering and with one isotope of each element, but is held at 0.35 W/(m K).", "By the fitted force constants, the lowest optical mode at Γ is 79 cm⁻¹, moving the atoms mostly perpendicular to c, with 56% of its kinetic energy on Fe and 33% on Sr; and the lowest mode of the waves that double the cell, at the zone-boundary point q = (0, 0, 1), is 49 cm⁻¹, moving the atoms mostly perpendicular to c, with 71% of its kinetic energy on Fe and 16% on S. A mode can be low because its atoms are heavy, so these shares needn't show which atom is held most loosely.", "At 600 K its phonons are strongly damped. Heat then also shifts their frequencies, which is left out, and can change the value by a third or more.", "A separate calculation of its harmonic spectrum, by frozen waves, found no imaginary mode at its own wavevectors.", "The remaining notes are on the crystal's structure and ground state.", "Without a U, the gap in r²SCAN of a compound with moments on an open d shell can be several times too narrow."]}, "run_times": {"this_property": ["Drawing of randomly displaced supercells: 2 s on 4 vCPUs (AMD EPYC).", "r²SCAN single point, 26 runs (spin-polarised): from 47 s (108 atoms, 4 k-points) to 6.1 min (180 atoms, 2×2×2 k-mesh) on 16 vCPUs (AMD EPYC), summing to 61 min.", "PBEsol+U single point, 2 runs (36 atoms, 18 k-points, spin-polarised): 24 to 36 s each on 4 vCPUs (AMD EPYC).", "PBEsol+U single point (36 atoms, 75 k-points, spin-polarised): 23 s on 16 vCPUs (AMD EPYC).", "PBEsol+U search for the lowest filling of the orbitals (36 atoms, 9 k-points, spin-polarised, light settings): 88 s on 4 vCPUs (AMD EPYC).", "PBEsol+U relaxation (36 atoms, 18 k-points, spin-polarised, 6 steps): 19 s on 16 vCPUs (AMD EPYC).", "PBEsol+U single point with band energies, 3 runs (36 atoms, 75 k-points, spin-polarised): from 26 s (bands at 10 k-points) to 56 s (bands at 60 k-points) on 16 vCPUs (AMD EPYC), summing to 2.1 min.", "PBEsol+U DFPT permittivity and Born charges with their ground state (36 atoms, 32 k-points, further k-points of its own for the field's response, spin-polarised): 3.0 min on 16 vCPUs (AMD EPYC).", "phono3py and FourPhonon, phonon Boltzmann transport with three-phonon scattering and randomly sampled four-phonon processes, after a fit of force constants to given forces (9 atoms, 1,014 three-phonon q-points): 3.4 min on 16 vCPUs (AMD EPYC).", "Together these used 19 vCPU-hours."]}}